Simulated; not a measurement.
{"formula": "KLiFe2Cl8", "space_group": "C2/m", "property": "relaxed structure and formation energy", "method": {"name": "r²SCAN+U+rVV10 (U = 2.5 eV on Fe)", "program": "dft", "known_error": "On oxides and halides with a U in our tests, it missed measured formation enthalpies by 0.03 eV per atom and volumes by 2% on average. Its competing phases and elements may have used any of our builds. Put on one zero, their energies agreed within 0.13 meV per atom in nine of ten, but about one magnetic run in fifty ended in another state."}, "notes": ["A learned potential took the relaxation's first steps, and DFT finished it. No distortion of lower symmetry was looked for, except any that an order of spins or orbitals brings, so the crystal may be unstable against one.", "The hull is built from a list of measured and predicted phases of these elements, in the same method. Most of those were relaxed by a learned potential and then loosely by DFT, which in a few left the potential's cell as it was.", "The energies of the metals with a U, and of O₂, F₂ and Cl₂, each have a shift that is fitted to measured formation enthalpies.", "A label such as Cl1 counts that element's sites, in the structure's order.", "The formation energy is relative to bcc K, bcc Li, Fe's fitted energy and Cl₂'s fitted energy.", "Our list of phases has no other structure of this formula, so none was compared.", "Its gap is called direct or indirect in the zone of the magnetic cell, which is twice as large as the crystal's primitive cell and folds its bands.", "In our tests on five chlorides and bromides, the gap in r²SCAN with a U was up to 1.5 eV too narrow.", "r²SCAN+U+rVV10 can choose the wrong magnetic order, or give one to a crystal that really has none."], "values": {"formation_energy_eV_per_atom": -1.413, "energy_above_hull_meV_per_atom": 29, "band_gap_eV": 2.65, "gap_is_direct": false, "least_direct_gap_eV": 2.69, "density_g_per_cm3": 2.3, "volume_Å3_per_atom": 26.51, "magnetic_order": "antiferromagnetic", "kind_of_order_is_decided_in_this_method": true, "net_moment_μB_per_formula_unit": 0.0, "dimensions_of_bonding": 3, "is_polar": false, "nearest_neighbours_Å": {"Fe–Cl": 2.19, "Li–Cl": 2.49, "K–Cl": 3.14}, "neighbours": {"K": "6 Cl (4 at 3.14 and 2 at 3.26 Å)", "Li": "6 Cl (2 at 2.49 and 4 at 2.59 Å) [LiCl₆ octahedron]", "Fe": "4 Cl (1 at 2.19, 1 at 2.20 and 2 at 2.23 Å) [FeCl₄ tetrahedron, angles 108 to 117°]", "Cl1": "1 Fe at 2.19 Å and 1 Li at 2.49 Å", "Cl2": "1 Fe at 2.20 Å and 1 K at 3.26 Å", "Cl3": "1 Fe at 2.23 Å, 1 Li at 2.59 Å and 1 K at 3.14 Å"}, "lowest_mixture_of_other_formulas": [{"formula": "KFeCl4", "space_group": "P2_1/c", "share_of_atoms": 0.5, "formation_energy_eV_per_atom": -1.492, "structure_is_from": "the Materials Project"}, {"formula": "FeCl3", "space_group": "R-3", "share_of_atoms": 0.333, "formation_energy_eV_per_atom": -1.054, "structure_is_from": "the Materials Project"}, {"formula": "LiCl", "space_group": "Fm-3m", "share_of_atoms": 0.167, "formation_energy_eV_per_atom": -2.07, "structure_is_from": "the Materials Project"}], "energy_above_that_mixture_meV_per_atom": 29}, "structure": {"cell": {"a": 10.094, "b": 7.165, "c": 8.879, "beta": 97.8}, "sites": [["K", "2a", 0, 0, 0], ["Li", "2c", 0, 0, 0.5], ["Fe", "4i", 0.3923, 0, 0.7158], ["Cl", "4i", 0.2476, 0, 0.508], ["Cl", "4i", 0.3094, 0, 0.9327], ["Cl", "8j", -0.0221, 0.2489, 0.2868]], "relaxed_in": "r²SCAN+U+rVV10 (U = 2.5 eV on Fe)", "before_relaxation": {"source": "a calculated one from the Alexandria database", "space_group": "C2/m", "cell": {"a": 10.794, "b": 7.251, "c": 9.239, "beta": 94.55}, "sites": [["K", "2a", 0, 0, 0], ["Li", "2c", 0, 0, 0.5], ["Fe", "4i", 0.3769, 0, 0.7165], ["Cl", "4i", 0.2397, 0, 0.5284], ["Cl", "4i", 0.2953, 0, 0.9272], ["Cl", "8j", 0.0023, 0.2506, 0.2912]]}}, "notes_on_the_results": {"notes": ["Through its 6 Cl, Li shares corners with 6 Fe. Through its 4 Cl, Fe shares corners with 3 Li. That count leaves out K.", "Occupations of the d shells' natural orbitals, out of 1 for each spin, with U = 2.5 eV on Fe: Fe, majority 1.00 × 5 and minority 0.24 × 2, 0.23, 0.13, 0.12."]}, "run_times": {"relaxation_and_ground_state": ["The learned potential PET-OMat, first guess at the structure, which DFT may not use (12 atoms): 10 s on 4 vCPUs (AMD EPYC).", "r²SCAN+U+rVV10 single point, 6 runs (12 atoms): from 16 s to 29 s (both of those: 36 k-points, spin-polarised) on 4 vCPUs (Intel Xeon), summing to 2.3 min.", "r²SCAN+U+rVV10 single point, 21 runs (spin-polarised): from 4 s (24 atoms, 16 k-points, light settings) to 51 s (24 atoms, 72 k-points) on 16 vCPUs, summing to 5.3 min.", "r²SCAN+U+rVV10 relaxation, 2 runs (12 atoms, 36 k-points, spin-polarised): 6 s (2 steps) and 16 s (6 steps) on 16 vCPUs.", "r²SCAN+U+rVV10 single point with band energies, 2 runs (24 atoms, 72 k-points, spin-polarised): 20 s (bands at 23 k-points) and 97 s (bands at 52 k-points) on 16 vCPUs.", "Together these used 2.2 vCPU-hours."]}}